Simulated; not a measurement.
{"formula": "Ba3YBi2O9", "space_group": "P-3m1", "property": "orbital make-up of the electronic states", "method": {"name": "r²SCAN, with Löwdin's projections of the states", "program": "our DFT code", "known_error": "In our tests on 61 crystals, our DFT code and VASP agreed within 0.05 eV on a centre and 1 point on a share nine times in ten, but another choice of orbitals often changes a share by 10 to 60% of itself, and typically moves a centre by 0.1 eV, or by 0.3 for an early metal's d and 0.7 for a metal's p."}, "notes": ["Our DFT code projects the states on free atoms' orbitals, made orthogonal by Löwdin's method, and our own script averages over energy, so counts and shares are approximate.", "A shell's centre is the mean energy of the middle 80% of its filled states, over all its element's atoms, and its marks are the means around their 10% and 90% points. Its count includes its share of the bonds, so a formally empty shell has one too.", "What a shell has below the lowest energy that is counted, as in the 2s bands of N, O and F, is left out, so its count can be short.", "Energies are from the Fermi level, and states are counted down to −12 eV, or −17 for Ba 5p and Bi 6s. A shell may have gaps between its marks, so its centre is a mean and needn't be a level. Weight in a distant band can pull a mark far out, and the centre too.", "Densities of states are of both spins, and are converged to about 5%, except beside narrow peaks and in dips. Those at the Fermi level are averaged over about 0.1 eV, so beside a steep edge they take in its tail.", "The rest of the states lies in shells that aren't named, such as most elements' outer s, or in no orbital, as between the atoms. Most metals' empty p shells aren't projected on, so their neighbours' counts and shares take in part of that weight.", "The empty d shell of Ba is projected on for the shares, and not for the counts.", "The d shells of Ba and Y are wide enough to take in part of the neighbours' states, so their weight in the filled states and at the Fermi level can be too high.", "These states are calculated without spin–orbit coupling, which would split Ba 5p and Bi 6p."], "caution": "The crystal's structure or ground state is in some doubt; see the notes after the results.", "structure": {"cell": {"a": 6.123, "c": 7.496}, "sites": [["Ba", "1a", 0, 0, 0], ["Ba", "2d", "1/3", "2/3", 0.3323], ["Y", "1b", 0, 0, 0.5], ["Bi", "2d", "1/3", "2/3", 0.8299], ["O", "3e", 0.5, 0, 0], ["O", "6i", 0.1701, 0.8299, 0.6709]], "relaxed_in": "r²SCAN", "starting_structure": "a calculated one from the Alexandria database"}, "values": {"filled_shells": {"Ba 5p": {"electrons_per_atom": 5.9, "centre_eV": -12.71, "lower_mark_eV": -12.9, "upper_mark_eV": -12.6}, "Y 4d": {"electrons_per_atom": 1.3, "centre_eV": -3.82, "lower_mark_eV": -5.5, "upper_mark_eV": -2.9}, "Bi 6s": {"electrons_per_atom": 1.1, "centre_eV": -9.66, "lower_mark_eV": -11.2, "upper_mark_eV": -2.9}, "Bi 6p": {"electrons_per_atom": 1.2, "centre_eV": -5.32, "lower_mark_eV": -6.2, "upper_mark_eV": -3.6}, "O 2p": {"electrons_per_atom": 5.1, "centre_eV": -3.25, "lower_mark_eV": -5.5, "upper_mark_eV": -2.2}}, "states_at_the_fermi_level_per_eV_per_atom": 0.13, "mean_states_per_eV_per_atom_in_ranges_from_the_fermi_level": {"−1.5 to 0 eV": 0.044, "−0.3 to 0 eV": 0.1, "0 to 0.3 eV": 0.12, "0 to 1.5 eV": 0.08}, "shares_at_the_fermi_level_percent": {"O 2p": 56, "Bi 6s": 27, "Y 4d": 5, "Bi 6p": 4, "the rest": 8}, "states_at_the_fermi_level_per_eV_per_atom_of_its_element": {"Ba 5d": 0.001, "Y 4d": 0.091, "Bi 6s": 0.26, "Bi 6p": 0.043, "O 2p": 0.12}}, "ground_state": {"method": "r²SCAN", "program": "our DFT code", "energy_above_hull_meV_per_atom": 31, "magnetic_order": "none"}, "notes_on_the_results": {"notes": ["Within 1.5 eV of the Fermi level the density of states, per eV and atom and averaged over about 0.1 eV, is highest (0.13) at the Fermi level. It stays above half of that from −0.38 to +0.53 eV. Within 1.5 eV of the Fermi level it is lowest (0.004) at the lower end of that range.", "The remaining notes are on the crystal's structure and ground state.", "By the formula's charges, its Bi has a partly filled s shell, so in the real crystal those ions may split into two valences and open a gap. In our tests BaBiO₃, SrBiO₃ and BiO₂ were metals with one Bi site, but had gaps in lower forms with two."]}, "run_times": {"this_property": ["Our DFT code, r²SCAN single point with density of states, 2 runs (15 atoms, 245 k-points, 1,521-point k-mesh for the density of states): 24 to 26 s each on 16 vCPUs (AMD EPYC).", "Of these, the runs added for the analysis of the shells (methods run: r²SCAN) used 6.4 vCPU-minutes.", "Of these, the runs added for the analysis of the Fermi level (methods run: r²SCAN) used 6.9 vCPU-minutes.", "A calculation may also rest on runs that weren't added for it."]}}